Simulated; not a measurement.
{"formula": "TaTe4I", "space_group": "P-1", "property": "one free layer's structure and bands, and the energy to peel it off the crystal", "method": {"name": "r²SCAN+rVV10, with HSE06 for the gap that is marked so", "program": "dft", "known_error": "In our tests its exfoliation energies lay within the wide scatter of measurements for three crystals and 35% under the one measurement for a fourth, the gaps of 11 monolayers were on average a fifth narrower than tunnelling spectra give on a substrate (which itself narrows them), and the ionisation energies of three dichalcogenides were within 0.15 eV of the usual values on a substrate, so that with the narrow gaps their affinities came out 0.4 to 0.6 eV too large, while wide-gap BN's ionisation energy was 1.5 eV too small. Those tests were all without HSE06."}, "notes": ["Here k is in the reciprocal vectors of the layer's cell.", "The layer's other figures leave out spin–orbit coupling.", "The shortest contact between the crystal's layers is Te–Te.", "The layer was relaxed with about 14 Å of vacuum between its images, keeping its symmetry, and wasn't tested for distortions or unstable vibrations. Its cell is converged to about 0.3% by its stress, with any steps made between relaxations in fixed cells.", "The space group and the ground state are the bulk crystal's, as are the sizes of the errors in the later notes, though their warnings about the method hold for the layer too."], "caution": "Some of these results are doubtful; see the notes after them.", "values": {"exfoliation_energy_meV_per_Å2": 18.2, "exfoliation_energy_meV_per_atom": 87, "layer_band_gap_eV": 0.73, "layer_gap_is_direct": null, "layer_least_direct_gap_eV": 0.81, "layer_least_direct_gap_at": "k = (0, 0.5)", "layer_band_gap_hse06_eV": 0.91, "layer_band_gap_with_spin_orbit_eV": 0.61, "layer_ionisation_energy_eV": 5.34, "layer_electron_affinity_eV": 4.61, "layer_magnetic_order": "none", "layer_thickness_between_outermost_nuclei_Å": 4.49, "layer_strain_when_freed_percent": {"least": -0.4, "greatest": -0.2}, "layer_spacing_in_the_crystal_Å": 6.83, "shortest_contact_between_layers_Å": 3.82}, "structure": {"free_layer": {"layer_group_in_its_standard_setting": "cmme", "cell": {"a": 6.718, "b": 9.138, "gamma": 111.56}, "columns": ["element", "x", "y", "height_Å"], "atoms": [["Ta", 0.25, 0.0, 0.0], ["Ta", 0.75, 0.0, 0.0], ["Te", 0.532, 0.064, -2.247], ["Te", 0.968, 0.936, -2.247], ["Te", 0.1196, 0.2392, -1.079], ["Te", 0.3804, 0.7608, -1.079], ["Te", 0.6196, 0.2392, 1.079], ["Te", 0.8804, 0.7608, 1.079], ["Te", 0.032, 0.064, 2.247], ["Te", 0.468, 0.936, 2.247], ["I", 0.75, 0.5, -1.243], ["I", 0.25, 0.5, 1.243]], "relaxed_in": "r²SCAN+rVV10"}, "bulk_crystal": {"cell": {"a": 6.729, "b": 7.918, "c": 8.568, "alpha": 112.53, "beta": 102.53, "gamma": 101.03}, "sites": [["Ta", "2i", 0.2495, 0.0013, 0.4989], ["Te", "2i", 0.0315, 0.8773, 0.7069], ["Te", "2i", 0.1198, 0.3288, 0.6704], ["Te", "2i", 0.3836, 0.8568, 0.1916], ["Te", "2i", 0.4614, 0.7483, 0.5751], ["I", "2i", 0.2489, 0.4004, 0.0728]], "relaxed_in": "r²SCAN+rVV10", "starting_structure": "a calculated one from the Materials Project"}}, "ground_state": {"method": "r²SCAN+rVV10", "program": "dft", "energy_above_hull_meV_per_atom": 0, "magnetic_order": "none"}, "notes_on_the_results": {"notes": ["The layer's gap comes out indirect, with its valence top at k = (0, 0.5) and its conduction bottom at a point near k = (0.17, −0.08), but by under 0.1 eV, too little for the method to settle.", "In HSE06, by the DFT code, at the same positions and without spin–orbit coupling, the layer's gap is 0.91 eV, direct or nearly so. The crystal's gap in HSE06 is 0.68 eV.", "In the DFT code's r²SCAN+rVV10, the layer's gap is 0.61 eV with spin–orbit coupling and 0.73 eV without.", "The remaining notes are on the crystal's structure and ground state.", "In r²SCAN+rVV10, a gap as narrow as this crystal's is often half the real one, or less."]}, "run_times": {"this_property": ["r²SCAN+rVV10 single point, 9 runs (12 atoms): from 10 s (25 k-points, cell with vacuum) to 25 s (150 k-points) on 16 vCPUs (AMD EPYC), summing to 2.9 min.", "r²SCAN+rVV10 single point, 2 runs (12 atoms): 25 s (12 k-points) and 34 s (25 k-points, cell with vacuum) on 4 vCPUs (AMD EPYC).", "r²SCAN+rVV10 relaxation in a fixed cell, 5 runs (12 atoms, 25 k-points, cell with vacuum): from 18 s (6 steps) to 31 s (8 steps) on 16 vCPUs (AMD EPYC), summing to 2.2 min.", "r²SCAN+rVV10 single point with band energies, 7 runs (12 atoms, cell with vacuum): from 17 s (24 k-points, bands at 14 k-points) to 40 s (25 k-points, bands at 64 k-points) on 16 vCPUs (AMD EPYC), summing to 3.1 min.", "HSE06 single point with band energies, 2 runs (12 atoms): 54 s (9 k-points, bands at 7 k-points, cell with vacuum) and 2.3 min (48 k-points, bands at 5 k-points) on 32 vCPUs (AMD EPYC).", "HSE06 single point, 2 runs (12 atoms): 1.7 min (9 k-points, cell with vacuum) and 3.1 min (48 k-points) on 32 vCPUs (AMD EPYC).", "r²SCAN+rVV10+SOC single point with band energies, 2 runs (12 atoms, 12 k-points): 80 s (bands at 12 k-points) and 2.7 min (with a search for the band edges over many further k-points) on 16 vCPUs (AMD EPYC).", "Together these used 7.6 vCPU-hours."]}}